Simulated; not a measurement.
{"formula": "Ba4Ir2O9", "space_group": "P-3m1", "property": "lattice thermal conductivity", "of": {"temperature_K": 600}, "method": {"name": "the phonons' Boltzmann equation with three-phonon, four-phonon and isotope scattering but none by electrons or spins, and wave-like tunnelling between branches, on forces from r²SCAN", "program": "The DFT code, phono3py 4.13 and FourPhonon 1.3, with our own scripts for the force constants", "known_error": "In our tests near 300 K, some in PBEsol, crystals that were too anharmonic for this method or had imaginary modes came out at 0.3 to 4 times the measured value."}, "notes": ["The crystal is taken as perfectly ordered, and any mixing of its elements on one kind of site, as in a solid solution, would usually lower the conductivity, and greatly if their masses differ widely.", "The supercells' electrons are smeared by 0.2 eV, which weakens any anomaly that comes from the Fermi surface.", "Wavevectors q are in the reciprocal axes of the conventional cell.", "The values leave out spin–orbit coupling.", "The remaining notes are on the crystal's structure and ground state.", "Without a U, r²SCAN can turn an insulating oxide or halide with moments into a metal.", "The magnetic orders were compared without spin–orbit coupling, which is strong on Ir, and can change which is lowest.", "r²SCAN can give a metal moments that are too large, or that the real one lacks, and can choose the wrong order."], "caution": "Some of these results are doubtful; see the notes after them.", "structure": {"cell": {"a": 5.855, "c": 8.039}, "sites": [["Ba", "1a", 0, 0, 0], ["Ba", "1b", 0, 0, 0.5], ["Ba", "2d", "1/3", "2/3", 0.2745], ["Ir", "2d", "1/3", "2/3", 0.8539], ["O", "3e", 0.5, 0, 0], ["O", "6i", 0.1791, 0.8209, 0.7198]], "relaxed_in": "r²SCAN", "starting_structure": "a calculated one, made by putting other elements into a structure from the Materials Project or the Crystallography Open Database and relaxing it with the learned potential PET-OMat"}, "values": {"conductivity_W_per_m_K": null}, "ground_state": {"method": "r²SCAN", "program": "dft", "energy_above_hull_meV_per_atom": 24, "magnetic_order": "ferromagnetic", "kind_of_order_is_decided_in_this_method": false}, "notes_on_the_results": {"notes": ["The conductivity isn't settled, since at 600 K the calculated widths of its phonons are on average 8.1% of their frequencies, and we trust this perturbation theory only up to 8%. Without four-phonon scattering, whose calculated rates are unsure once they are so high, the mean width would be 5.1%. The fitted force constants give no imaginary phonon.", "The solution itself came to 1.14 W/(m K), as a mean over directions. That and the figures below may be far off, and count as no values. In our tests, crystals that were too anharmonic mostly came out at 0.4 to 0.9 times their measured conductivities, but CuI at 4 times. The force constants were fitted to the forces in 84 randomly displaced supercells, without the long-range forces of Born charges, which need a gap.", "By direction, the solution came to 1.26 W/(m K) in the plane of a and b, and 0.90 along c.", "The forces are those of the ferromagnetic state that was calculated, at 0 K. Heat that the spins carry is left out, and so is their scattering of phonons. That scattering would lower the lattice's part, above all where the spins are disordered. In r²SCAN the crystal has no gap, or one of under 0.1 eV. Heat that electrons carry, which is most of a good metal's, is left out, and so is their scattering of phonons. In our test, InAs, InSb and black phosphorus, whose calculated gaps are under 0.1 eV, came within 13% of their measured conductivities. Cu, TiC and θ-TaN came within 15% of the lattice's part in published calculations that have that scattering, but W was 4 times as high. Al was about 2 to 3.5 times as high as published even without it. TiN, HfN, TaC and NbC, which were checked for their high values, were 4 to 9 times as high as published lattice parts.", "The heat capacity is 2.48 MJ/(m³ K). In displacements as large as classical thermal motion's, the cubic forces are 23% of the harmonic ones. The strongest bonds set that figure, which says little of a loosely held atom. Over all the modes, most of which carry little heat, the phonons' widths are on average 8.1% of their frequencies, and would be 5.1% without four-phonon scattering. Four-phonon collisions make 17% of the scattering of those that carry the heat.", "Half of the heat is carried by phonons below 46 cm⁻¹, and nine tenths below 151, in a spectrum that reaches 753 and whose widest gap runs from 385 to 510. Half is carried by free paths of over 6.2 nm, in modes that hold 0.86% of the heat capacity. Half is carried by phonons that are faster than 2.3 km/s, and half by those that live longer than 2.7 ps. These medians follow whichever modes still carry the heat, so more scattering can raise them.", "By frequency, in steps of 50 cm⁻¹ from zero, the shares of the heat are 54, 24, 12, 3, 1, 1 and 2%, with 4% above 350. By branch, counted from the lowest at each wavevector, the first 6 carry 25, 24, 23, 1, 0 and 1%, and the other 39 together 25%.", "These are the 8 modes with the largest shares of the heat on this mesh of 567 wavevectors, each with its number of equivalent wavevectors, its frequency, speed and lifetime, and their joint share: branch 3 at q = (1/9, 0, 0), ×6, 35 cm⁻¹, 4.5 km/s, 7.6 ps, 7.3%; branch 2 at q = (1/9, 0, 0), ×6, 21 cm⁻¹, 2.9 km/s, 14 ps, 5.3%; branch 3 at q = (1/9, 0, 1/7), ×6, 42 cm⁻¹, 4.1 km/s, 5.1 ps, 3.2%; branch 3 at q = (0, 1/9, 1/7), ×6, 43 cm⁻¹, 3.9 km/s, 5.3 ps, 3.1%; branch 1 at q = (1/9, 0, 0), ×6, 20 cm⁻¹, 2.7 km/s, 8.1 ps, 2.8%; branch 2 at q = (0, 1/9, 1/7), ×6, 24 cm⁻¹, 2.4 km/s, 8.2 ps, 1.8%; branch 1 at q = (1/9, 1/9, 1/7), ×12, 32 cm⁻¹, 2.6 km/s, 4.4 ps, 1.8%; branch 3 at q = (1/9, 1/9, 1/7), ×12, 61 cm⁻¹, 3.1 km/s, 2.9 ps, 1.7%. The modes nearest Γ also stand for the longer waves that the mesh misses, so their shares, and those of the lowest frequencies, depend on the mesh. The four-phonon rates are sampled at random, so the lifetime and share of a mode that is scattered mostly that way can be far off.", "It would be 17% higher without four-phonon scattering, the same with one isotope of each element, and 1% lower by relaxation times, which treat every collision as resisting the flow. Tunnelling between modes gives 33% of it, or 0.38 W/(m K), which is left out of the shares of the heat above. Tunnelling isn't calculated again for any figure in grains, with one isotope or without four-phonon scattering. Our own correction for the longest sound waves, which phono3py's mesh samples poorly, gives 9% of the conductivity. In grains of 100 nm, whose walls scatter every phonon, it is 1.05 W/(m K), or 92% as much.", "At 600 K its phonons are strongly damped. Heat then also shifts their frequencies, which is left out, and can change the value by a third or more.", "A separate calculation of its harmonic spectrum, by frozen waves, found no imaginary mode at its own wavevectors.", "The remaining notes are on the crystal's structure and ground state.", "The magnetic order is undecided, since the lowest states are too close to rank with confidence.", "The Ir ions lie on a symmetry axis and, by a rough count from the net moment, may have their d level partly filled, and no run started from a Jahn–Teller distortion that alternates from ion to ion. So r²SCAN could have missed a gap that needs such a distortion, or an order of the orbitals or charges.", "Spin–orbit coupling takes the ground state's density of states at the Fermi level from 0.17 to 0.21 per eV per atom.", "By the formula's charges, its Ir has four 5d electrons, and in an octahedron spin–orbit coupling usually leaves such an ion with no moment (J = 0). So the real crystal may well have no moments on Ir, and no order of them. In our tests K₂OsBr₆ and Ba₂YIrO₆ kept their moments even with the coupling, though both are really non-magnetic (Warzanowski et al., doi:10.1103/PhysRevB.108.125120, 2023; and Hammerath et al., arXiv:1707.06027, 2017)."]}, "run_times": {"this_property": ["Drawing of randomly displaced supercells: 1 s on 4 vCPUs (AMD EPYC).", "r²SCAN single point, 88 runs (spin-polarised): from 33 s (45 atoms, 25 k-points) to 3.9 min (75 atoms, 20 k-points) on 16 vCPUs, summing to 1.9 h.", "phono3py and FourPhonon, phonon Boltzmann transport with three-phonon scattering and randomly sampled four-phonon processes, after a fit of force constants to given forces (15 atoms, 567 three-phonon q-points): 5.3 min on 16 vCPUs (AMD EPYC).", "Together these used 32 vCPU-hours."]}}